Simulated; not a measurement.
{"formula": "K2Sr3Si3O10", "space_group": "C2/c", "property": "spin–orbit splittings at the band edges", "method": {"name": "r²SCAN with spin–orbit coupling", "program": "dft", "known_error": "In our tests on 11 semiconductors with no atom heavier than tellurium, r²SCAN's split-off energies were typically 5% under the measured ones (in Carrier and Wei, arXiv:cond-mat/0403409), while its gaps are usually too narrow, and its spin splittings have had only one test against measurement (Sakano et al., arXiv:1205.3005)."}, "notes": ["The bands, and so the gap, were made self-consistent with spin–orbit coupling, with no atom moved.", "The crystal has an inversion, which with time reversal keeps every level twofold, so no band's spins are split.", "The remaining notes are on the crystal's structure and ground state.", "The gap in r²SCAN is typically 20 to 30% too narrow, by our tests."], "structure": {"cell": {"a": 10.676, "b": 10.92, "c": 10.098, "beta": 117.83}, "sites": [["K", "8f", 0.1553, 0.1278, 0.0209], ["Sr", "4e", 0, 0.1218, 0.25], ["Sr", "8f", 0.1096, 0.3825, 0.4837], ["Si", "4e", 0, 0.6695, 0.25], ["Si", "8f", 0.2146, 0.1361, 0.7102], ["O", "8f", 0.0586, 0.4049, 0.9035], ["O", "8f", 0.1268, 0.3109, 0.2324], ["O", "8f", 0.1285, 0.2391, 0.761], ["O", "8f", 0.1379, 0.1367, 0.5264], ["O", "8f", 0.2007, 0.0055, 0.7772]], "relaxed_in": "r²SCAN", "starting_structure": "a guess, made by putting other elements into another crystal's structure, and relaxing or resizing it with learned potentials"}, "values": {"r²SCAN_gap_without_the_coupling_eV": 5.32, "r²SCAN_gap_with_the_coupling_eV": 5.32, "valence_top_at": "Γ", "conduction_bottom_at": "Γ", "valence_spin_splitting_meV": 0, "valence_spin_splitting_coefficient_α_eV_Å": 0, "conduction_spin_splitting_meV": 0, "conduction_spin_splitting_coefficient_α_eV_Å": 0}, "ground_state": {"method": "r²SCAN", "program": "dft", "energy_above_hull_meV_per_atom": 0, "magnetic_order": "none"}, "notes_on_the_results": {"notes": ["Without the coupling, neither edge is a threefold level that lies clear of the other bands, so no split-off energy is given."]}, "run_times": {"this_property": ["r²SCAN+SOC single point with band energies (36 atoms, 3×3×3 k-mesh, with a search for the band edges over many further k-points): 18 s on 16 vCPUs (AMD EPYC)."]}}